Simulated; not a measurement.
{"formula": "ZrTi4Co5", "space_group": "P4/mmm", "property": "plasma frequency and Fermi velocity", "method": {"name": "r²SCAN", "program": "The DFT code and BoltzTraP2 26.3.1", "known_error": "In our tests on 28 metals, its plasma frequencies missed the measured ones by 13% in the median and were mostly too high, most of all in the magnets Fe and FeSn, at 1.7 and 2.6 times the measured."}, "notes": ["BoltzTraP2 interpolated the bands from 904 irreducible k-points. The sums over the Fermi surface are at 300 K, without spin–orbit coupling. The plasma frequency is Drude's, unscreened. All electrons are taken to have one mean free path λ, which isn't calculated. Correlations that make electrons heavier are left out.", "These are the figures of the magnetic order that is given, and can change much with that order.", "The remaining notes are on the crystal's structure and ground state.", "r²SCAN puts the magnetic metals Cr, Fe and Co too low in energy beside many of their compounds, so one that has been made can seem unstable, most of all where that element is among its competing phases.", "r²SCAN can give a metal moments that are too large, or that the real one lacks, and can choose the wrong order."], "caution": "The crystal's structure or ground state is in some doubt; see the notes after the results.", "values": {"plasma_frequency_eV": 3.86, "rms_fermi_velocity_1e5_m_per_s": 3.76, "resistivity_times_mean_free_path_1e-16_ohm_m2": 13.5, "lowest_plasma_frequency_eV": 2.74, "highest_plasma_frequency_eV": 4.31, "resistivity_times_mean_free_path_along_best_axis_1e-16_ohm_m2": 11.0, "resistivity_times_mean_free_path_along_worst_axis_1e-16_ohm_m2": 24.0, "spin_polarisation_of_current_percent": 54}, "structure": {"cell": {"a": 3.022, "c": 15.266}, "sites": [["Zr", "1a", 0, 0, 0], ["Ti", "2g", 0, 0, 0.208], ["Ti", "2g", 0, 0, 0.4028], ["Co", "1d", 0.5, 0.5, 0.5], ["Co", "2h", 0.5, 0.5, 0.1158], ["Co", "2h", 0.5, 0.5, 0.3061]], "relaxed_in": "r²SCAN", "starting_structure": "a calculated one from the Alexandria database"}, "ground_state": {"method": "r²SCAN", "program": "dft", "energy_above_hull_meV_per_atom": 17, "magnetic_order": "ferromagnetic", "kind_of_order_is_decided_in_this_method": false}, "notes_on_the_results": {"notes": ["The plasma frequency is 4.31 eV in the ab plane and 2.74 along c, with a root mean square of 3.86.", "The resistivity times λ is 11.0 × 10⁻¹⁶ Ω m² in the ab plane and 24.0 along c, with a harmonic mean of 13.5.", "The mean plasma frequency is 3.39 eV for the majority spin and 1.84 eV for the minority spin, which add in squares. In these sums the two spins have 0.46 and 0.10 states per eV and atom, with root-mean-square velocities of 3.65 and 4.22 × 10⁵ m/s. With one relaxation time, the current's spin polarisation is 54%, in favour of the majority spin.", "The remaining notes are on the crystal's structure and ground state.", "The magnetic order is undecided, since the lowest states are too close to rank with confidence."]}, "run_times": {"this_property": ["r²SCAN single point with band energies, 8 runs (10 atoms, 676 k-points, spin-polarised): from 16 s (bands at 63 k-points) to 31 s (bands at 452 k-points) on 16 vCPUs (AMD EPYC), summing to 3.0 min.", "BoltzTraP2, band interpolation and Boltzmann transport, 4 runs (10 atoms, 18 bands): from 6 s (63 irreducible k-points) to 14 s (904 irreducible k-points) on 4 vCPUs (AMD EPYC), summing to 35 s.", "Together these used 50 vCPU-minutes."]}}